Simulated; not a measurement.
{"material": "amorphous SiO₂/largely crystalline HfO₂ with an oxide layer of 75% Y and 25% Ti", "family": "dipole layers between amorphous silica and largely crystalline hafnia", "design": {"dopant": "Ti", "codopant": "Y", "share": 75}, "added_cations_1e14_per_cm2": {"Ti": 1.81, "Y": 5.44}, "method": "Learned potentials made this structure. NEP89 quenched the two films, and PET-MAD relaxed them, and then, with every mass set to 25 u, melted the middle of the stack at 5000 K, held it at 3200 K for 4.5 ps, cooled it to 1400 K in 9 ps and then to 100 K, and relaxed it. r²SCAN at 500 eV (PAW, Γ point, dipole correction) then relaxed it for up to 12 steps, towards 0.12 eV/Å. Atoms tagged 0 stayed where the potentials put them, and those tagged 2 moved as one body. The undoped stacks' and crystalline oxides' values were calculated beforehand in the DFT code, with the same PAW files. A threshold shift is the vacuum step of a blank, which is the same stack with a layer of HfO₂, less this stack's.", "check_against_measurements": "This method missed its check: for six elements, differences between mean shifts were 0.32 V off, where 0.25 was allowed and predicting no change gives 0.44. That supports a large change's direction, and not its size. The other quantities are unchecked. Measured with Ti alone, in other stacks: about +0.25 V for 1 nm of its oxide (Maeng et al., Applied Physics Letters 96, 082905, 2010). Measured with Y alone, in other stacks: −0.14 V for 0.1 nm of its oxide, and −0.22 V for 0.7 nm (Zheng et al., IEEE Transactions on Electron Devices, 2022).", "limits": "There is no silicon channel, gate metal or fixed charge, and the layer was put at the interface by hand. The potentials have no explicit long-range electrostatics. PET-MAD's energies favour large dipoles more than r²SCAN's do, so it probably exaggerates differences between layers. The slab's free faces can set its gap. The melt's height is fixed by an assumed volume for each oxide, which the added thickness mostly repeats.", "note": "This is one small glass. Its step scatters from glass to glass by 0.6 to 1.2 V, depending on the layer, so only the mean of many is a prediction. A state's shares are as the DFT code divides it among the atoms, and another division would give other shares.", "zero_of_the_shifts": "The blank only adds HfO₂ to HfO₂, which should shift nothing, yet its vacuum step lies 0.26 ± 0.05 V from that of the stack with no layer, for an unknown cause. So the zero of these shifts is unsure by about that much, and those from the blank were mostly more negative than the measured ones. This layer's mean shift is negative from the blank and positive from the stack with no layer, so the calculation doesn't show which way it moves a threshold.", "threshold_shift_of_all_cells_V": {"mean": -0.217, "standard_error": 0.07, "cells": 128, "mean_from_the_stack_with_no_layer": 0.047}, "r2SCAN": {"vacuum_step_hafnia_less_silica_eV": -1.361, "slab_gap_eV": 3.528, "highest_filled_state_shares": {"O": 0.95, "Si": 0.01, "Hf": 0.01, "Ti": 0.0, "Y": 0.03}, "lowest_empty_state_shares": {"O": 0.21, "Si": 0.0, "Hf": 0.04, "Ti": 0.74, "Y": 0.01}, "threshold_shift_V": 0.41, "largest_force_left_eV_per_angstrom": 0.929, "dopants": {"Ti": {"effective_coordination_number": 4.15, "oxygen_bond_angstrom": 1.878, "share_of_its_oxygens_on_Si": 0.11, "share_of_its_oxygens_on_Hf": 0.67}, "Y": {"effective_coordination_number": 4.84, "oxygen_bond_angstrom": 2.231, "share_of_its_oxygens_on_Si": 0.55, "share_of_its_oxygens_on_Hf": 0.41}}, "Si_O_Si_bridges": 42, "oxygens_on_one_Si": 12, "O_O_bonds": 0}, "structure_from_the_learned_potentials": {"cell_angstrom": [10.5, 10.5, 29.0], "elements": "O O O O Si O O Si O O O Si O O Si O O Si O O O O O O O O O O Si O Si O Si O O Si O Si O O O O Si O Si O O Si O O Si Si Si O O Si O O O O O Si Si O Si Si O Si Si Si O O O O O O O O O O Hf Hf Hf Hf Hf O Hf O O Hf Hf O O O O O O O O Hf O O O Hf Hf O Hf O O Hf Hf O Hf O O Hf O O O O O O Hf O O Hf Hf Hf O O Hf Hf Hf O Hf O O O O O O O O O Ti O O O Y O O Y O O O O Y O Y O Y O Ti O Y", "tags": "010000101011000010001100101101100111011101101010101010001111111000110110212121212221211122121222221122121221111222212111122112112111222211111221111111111111111111111", "positions_angstrom": [[1.927, 1.31, 7.614], [4.44, 10.373, 18.162], [3.949, 4.829, 5.843], [0.362, 1.265, 5.493], [1.901, 1.433, 5.981], [4.692, 8.739, 5.359], [6.247, 6.663, 12.092], [2.369, 4.428, 5.973], [8.024, 5.461, 14.517], [0.579, 6.617, 7.417], [0.592, 3.975, 12.031], [4.83, 6.358, 12.881], [9.398, 4.539, 7.194], [5.057, 4.369, 8.044], [8.849, 8.543, 6.038], [2.846, 0.21, 5.467], [0.436, 8.981, 11.994], [0.757, 1.27, 8.73], [10.086, 7.746, 5.317], [2.122, 8.178, 5.838], [9.058, 0.331, 12.125], [8.67, 5.979, 11.418], [7.41, 8.107, 5.406], [7.438, 3.297, 8.419], [5.292, 2.802, 9.939], [5.612, 6.641, 6.652], [4.653, 8.166, 9.745], [2.075, 8.092, 10.14], [5.364, 5.053, 6.613], [9.218, 2.404, 10.568], [5.414, 1.3, 10.471], [6.166, 9.104, 7.477], [8.04, 3.655, 6.942], [6.388, 4.799, 16.462], [10.48, 4.762, 9.505], [8.623, 8.612, 9.184], [9.86, 1.13, 7.926], [9.871, 9.74, 12.984], [4.302, 1.272, 11.66], [1.068, 2.48, 9.742], [2.357, 2.89, 5.419], [8.428, 10.202, 9.635], [7.263, 6.38, 10.82], [6.804, 4.389, 6.132], [7.732, 4.343, 15.618], [1.598, 4.3, 7.428], [3.432, 9.338, 11.936], [5.981, 8.136, 6.169], [6.9, 1.21, 11.097], [1.528, 5.65, 5.218], [3.962, 0.103, 12.765], [9.491, 1.085, 6.339], [6.124, 3.91, 9.15], [8.904, 10.156, 5.887], [3.611, 9.394, 7.665], [0.962, 7.053, 5.899], [4.295, 4.951, 13.488], [10.027, 8.124, 9.795], [7.435, 7.709, 9.85], [0.876, 10.42, 9.679], [6.543, 5.184, 10.014], [8.463, 0.947, 10.765], [3.49, 8.097, 10.893], [8.875, 8.168, 7.613], [4.966, 9.235, 8.556], [0.256, 5.11, 7.932], [3.665, 6.772, 11.797], [0.062, 3.472, 10.578], [3.306, 9.262, 6.065], [0.745, 8.968, 10.389], [5.202, 0.152, 9.353], [8.444, 2.309, 6.119], [2.613, 6.53, 23.72], [2.759, 7.965, 19.917], [2.609, 1.281, 23.723], [2.58, 0.41, 20.046], [6.111, 8.97, 23.778], [9.665, 0.152, 19.903], [4.358, 1.32, 21.768], [1.606, 3.11, 15.47], [9.612, 5.159, 22.248], [4.362, 2.574, 23.353], [0.862, 7.822, 23.35], [9.835, 4.271, 18.281], [7.86, 7.823, 23.35], [3.149, 0.807, 13.982], [1.048, 6.716, 19.701], [8.323, 8.079, 18.602], [7.86, 1.323, 21.768], [0.862, 2.572, 23.351], [0.766, 1.413, 19.478], [2.612, 8.971, 23.782], [8.767, 8.623, 13.522], [0.863, 4.044, 21.962], [0.857, 1.322, 21.766], [2.612, 3.722, 23.78], [9.61, 6.527, 23.72], [7.859, 6.572, 21.766], [5.97, 5.296, 20.114], [2.662, 9.217, 18.321], [6.11, 6.529, 23.72], [9.612, 3.718, 23.774], [1.231, 0.26, 17.802], [2.614, 10.409, 22.253], [9.659, 9.412, 17.783], [6.111, 1.28, 23.723], [6.111, 5.159, 22.249], [9.59, 0.695, 16.471], [9.744, 5.661, 20.061], [7.747, 6.548, 19.695], [4.514, 1.271, 19.674], [7.861, 9.296, 21.962], [6.111, 10.409, 22.253], [9.612, 8.967, 23.774], [6.112, 3.721, 23.777], [7.804, 1.38, 19.577], [4.359, 6.57, 21.763], [7.869, 4.93, 18.566], [4.302, 7.848, 17.947], [4.021, 2.844, 18.641], [7.748, 10.477, 17.986], [4.361, 4.044, 21.963], [4.361, 7.821, 23.35], [4.178, 2.806, 16.077], [6.178, 2.569, 19.994], [7.862, 2.574, 23.351], [6.142, 9.075, 18.224], [5.947, 3.951, 18.455], [4.361, 9.294, 21.964], [2.576, 5.429, 20.122], [2.815, 3.794, 17.084], [4.29, 6.591, 19.612], [9.613, 10.409, 22.251], [0.865, 9.295, 21.964], [2.612, 5.158, 22.25], [7.861, 4.045, 21.961], [6.195, 0.023, 20.093], [0.706, 5.837, 17.812], [6.379, 8.188, 16.453], [0.628, 8.478, 18.844], [0.789, 6.308, 14.439], [9.612, 1.277, 23.723], [0.86, 6.57, 21.766], [4.357, 5.234, 18.036], [7.924, 1.399, 16.377], [9.481, 2.652, 19.495], [5.008, 7.394, 14.139], [1.182, 3.09, 18.327], [9.4, 6.468, 13.296], [7.223, 2.393, 17.785], [2.209, 8.354, 16.499], [6.684, 8.91, 14.429], [6.682, 0.383, 15.58], [6.056, 7.755, 19.745], [10.06, 8.066, 16.341], [9.111, 3.991, 16.468], [1.336, 0.943, 15.489], [7.359, 2.813, 15.056], [4.807, 6.484, 16.165], [0.194, 10.452, 14.121], [2.046, 4.553, 13.868], [2.742, 5.526, 15.966], [1.039, 6.993, 16.175], [5.418, 10.333, 13.426], [5.317, 1.884, 14.603]]}, "structure_after_r2SCAN": {"cell_angstrom": [10.5, 10.5, 29.0], "elements": "O O O O Si O O Si O O O Si O O Si O O Si O O O O O O O O O O Si O Si O Si O O Si O Si O O O O Si O Si O O Si O O Si Si Si O O Si O O O O O Si Si O Si Si O Si Si Si O O O O O O O O O O Hf Hf Hf Hf Hf O Hf O O Hf Hf O O O O O O O O Hf O O O Hf Hf O Hf O O Hf Hf O Hf O O Hf O O O O O O Hf O O Hf Hf Hf O O Hf Hf Hf O Hf O O O O O O O O O Ti O O O Y O O Y O O O O Y O Y O Y O Ti O Y", "tags": "010000101011000010001100101101100111011101101010101010001111111000110110212121212221211122121222221122121221111222212111122112112111222211111221111111111111111111111", "positions_angstrom": [[1.927, 1.31, 7.614], [5.269, 9.42, 17.698], [3.949, 4.829, 5.843], [0.362, 1.265, 5.493], [1.901, 1.433, 5.981], [4.692, 8.739, 5.359], [6.412, 6.73, 12.011], [2.369, 4.428, 5.973], [8.799, 4.726, 14.077], [0.579, 6.617, 7.417], [0.556, 3.938, 11.944], [4.965, 6.147, 12.624], [9.398, 4.539, 7.194], [5.057, 4.369, 8.044], [8.849, 8.543, 6.038], [2.846, 0.21, 5.467], [0.782, 9.201, 11.988], [0.757, 1.27, 8.73], [10.086, 7.746, 5.317], [2.122, 8.178, 5.838], [9.004, 0.042, 12.024], [8.74, 5.744, 11.244], [7.41, 8.107, 5.406], [7.438, 3.297, 8.419], [5.285, 2.694, 9.918], [5.612, 6.641, 6.652], [4.679, 7.934, 9.485], [2.038, 7.894, 10.024], [5.364, 5.053, 6.613], [9.244, 2.277, 10.561], [5.44, 1.237, 10.564], [6.166, 9.104, 7.477], [8.04, 3.655, 6.942], [7.25, 3.981, 16.012], [10.485, 4.71, 9.479], [8.629, 8.601, 9.176], [9.86, 1.13, 7.926], [9.952, 9.541, 12.899], [4.483, 1.16, 11.902], [1.09, 2.448, 9.756], [2.357, 2.89, 5.419], [8.322, 10.195, 9.544], [7.366, 6.285, 10.73], [6.804, 4.389, 6.132], [8.605, 3.583, 15.165], [1.598, 4.3, 7.428], [3.631, 9.21, 11.488], [5.981, 8.136, 6.169], [6.943, 1.225, 11.205], [1.528, 5.65, 5.218], [4.224, -0.363, 12.654], [9.491, 1.085, 6.339], [6.096, 3.86, 9.154], [8.904, 10.156, 5.887], [3.611, 9.394, 7.665], [0.962, 7.053, 5.899], [4.716, 4.597, 12.982], [9.993, 8.214, 9.945], [7.488, 7.616, 9.779], [0.953, 10.376, 9.584], [6.455, 5.116, 10.07], [8.468, 0.836, 10.742], [3.535, 7.856, 10.632], [8.875, 8.168, 7.613], [4.966, 9.235, 8.556], [0.256, 5.11, 7.932], [3.781, 6.571, 11.568], [0.024, 3.412, 10.52], [3.306, 9.262, 6.065], [0.854, 8.967, 10.364], [5.215, 0.049, 9.494], [8.444, 2.309, 6.119], [3.438, 5.596, 23.22], [3.579, 7.034, 19.456], [3.434, 0.347, 23.223], [3.408, -0.494, 19.561], [6.936, 8.036, 23.279], [10.442, -0.786, 19.443], [5.183, 0.386, 21.269], [2.303, 2.346, 15.127], [10.437, 4.225, 21.749], [5.186, 1.64, 22.853], [1.688, 6.888, 22.851], [10.662, 3.363, 17.839], [8.685, 6.889, 22.85], [3.272, -0.197, 13.915], [1.868, 5.814, 19.236], [9.095, 7.146, 18.132], [8.686, 0.389, 21.268], [1.687, 1.638, 22.852], [1.552, 0.513, 18.969], [3.437, 8.037, 23.282], [9.165, 8.14, 13.193], [1.688, 3.11, 21.463], [1.682, 0.388, 21.267], [3.437, 2.788, 23.28], [10.435, 5.593, 23.221], [8.684, 5.639, 21.266], [6.78, 4.346, 19.611], [3.487, 8.321, 17.885], [6.935, 5.596, 23.221], [10.437, 2.784, 23.274], [2.124, -0.654, 17.35], [3.439, 9.475, 21.754], [10.406, 8.553, 17.477], [6.936, 0.347, 23.223], [6.936, 4.225, 21.75], [10.411, 0.133, 16.726], [10.56, 4.731, 19.593], [8.551, 5.598, 19.216], [5.35, 0.337, 19.159], [8.686, 8.362, 21.463], [6.936, 9.476, 21.753], [10.437, 8.033, 23.274], [6.937, 2.787, 23.278], [8.641, 0.465, 19.013], [5.184, 5.637, 21.264], [8.7, 3.97, 18.117], [5.112, 6.902, 17.495], [4.919, 1.836, 17.964], [8.44, 9.528, 17.444], [5.186, 3.11, 21.464], [5.186, 6.887, 22.851], [5.015, 2.244, 15.3], [7.017, 1.634, 19.427], [8.687, 1.64, 22.852], [6.941, 8.111, 17.742], [6.788, 3.039, 17.915], [5.186, 8.36, 21.464], [3.387, 4.489, 19.621], [3.672, 2.914, 16.589], [5.103, 5.65, 19.13], [10.438, 9.475, 21.751], [1.69, 8.361, 21.464], [3.437, 4.225, 21.751], [8.686, 3.112, 21.462], [7.022, -0.894, 19.607], [1.42, 5.002, 17.37], [7.102, 7.314, 15.919], [1.413, 7.592, 18.459], [1.469, 5.653, 14.086], [10.437, 0.343, 23.224], [1.685, 5.636, 21.266], [5.16, 4.295, 17.542], [8.795, 0.528, 15.801], [10.294, 1.761, 19.092], [5.064, 6.985, 14.005], [2.019, 2.185, 17.878], [10.058, 5.892, 12.889], [8.082, 1.516, 17.186], [3.006, 7.426, 16.137], [7.018, 8.216, 13.948], [7.44, -0.354, 14.988], [6.866, 6.8, 19.28], [10.851, 7.456, 15.886], [9.998, 3.273, 15.982], [1.739, 0.284, 15.297], [8.291, 2.06, 14.561], [5.544, 5.609, 15.712], [-0.17, 10.398, 14.212], [2.666, 3.902, 13.631], [3.446, 4.701, 15.583], [1.731, 6.231, 15.822], [5.747, 9.786, 13.054], [6.302, 1.293, 13.945]]}, "run_times": ["melt and quench of 2 cells with the learned potential PET-MAD, 64 runs (165 atoms): 2,120 to 9,281 s each on 4 vCPUs (AMD EPYC, Intel Xeon).", "r²SCAN relaxation, 128 runs (165 atoms): 113 to 1,138 s each on 16 vCPUs (AMD EPYC, Intel Xeon).", "HSE06 single point, 4 runs (165 atoms): 720 to 931 s each on 16 vCPUs (Intel Xeon)."]}